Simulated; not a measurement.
{"formula": "Ca6IrZn", "space_group": "Amm2", "property": "relaxed structure and formation energy", "method": {"name": "r²SCAN", "program": "our DFT code", "known_error": "On alloys and other crystals with few anions or none in our tests, it missed measured formation enthalpies by 0.05 eV per atom and volumes by 1.5% on average. Its competing phases and elements may have used any of our builds. Put on one zero, their energies agreed within 0.13 meV per atom in nine of ten, but about one magnetic run in fifty ended in another state."}, "notes": ["A learned potential took the relaxation's first steps, and DFT finished it. No distortion of lower symmetry was looked for, except any that an order of spins or orbitals brings, so the crystal may be unstable against one.", "The values with spin–orbit coupling rest on a further run, with no atom moved and the spins started along c. All the others leave it out. In our tests on six compounds, our DFT code and VASP differed by 0.01 eV per atom on average in the coupling's effect on the formation energy.", "The hull is built from a list of measured and predicted phases of these elements, in the same method. Most of those were relaxed by a learned potential and then loosely by DFT, which in a few left the potential's cell as it was.", "In our tests the cohesive energies of 22 transition metals missed by 0.4 eV per atom on average, and a compound carries its elements' errors in proportion.", "The states at the Fermi level are averaged over about 0.1 eV.", "A label such as Ca1 counts that element's sites, in the structure's order.", "The formation energy is relative to fcc Ca, fcc Ir and hcp Zn.", "Our list of phases has no other structure of this formula, so none was compared."], "caution": "Some of these results are doubtful; see the notes after them.", "structure": {"cell": {"a": 9.519, "b": 4.141, "c": 12.856}, "sites": [["Ca", "2a", 0, 0, 0], ["Ca", "2b", 0.5, 0, 0.1526], ["Ca", "4c", 0.1726, 0, 0.737], ["Ca", "4c", 0.3005, 0, 0.4382], ["Ir", "2a", 0, 0, 0.3448], ["Zn", "2b", 0.5, 0, 0.833]], "relaxed_in": "r²SCAN", "before_relaxation": {"source": "a calculated one from the Open Quantum Materials Database", "space_group": "Amm2", "cell": {"a": 9.531, "b": 4.157, "c": 12.76}, "sites": [["Ca", "2a", 0, 0, 0], ["Ca", "2b", 0.5, 0, 0.1499], ["Ca", "4c", 0.1741, 0, 0.7342], ["Ca", "4c", 0.2995, 0, 0.4378], ["Ir", "2a", 0, 0, 0.3418], ["Zn", "2b", 0.5, 0, 0.8321]]}}, "values": {"formation_energy_eV_per_atom": -0.219, "energy_above_hull_meV_per_atom": 22, "cohesive_energy_eV_per_atom": 2.86, "band_gap_eV": 0.0, "states_at_fermi_level_per_eV_per_atom": 0.67, "unenhanced_sommerfeld_coefficient_mJ_per_K2_per_mol_of_atoms": 1.57, "density_g_per_cm3": 3.26, "volume_Å3_per_atom": 31.67, "magnetic_order": "ferromagnetic", "kind_of_order_is_decided_in_this_method": false, "net_moment_μB_per_formula_unit": 0.28, "formation_energy_with_spin_orbit_eV_per_atom": -0.206, "band_gap_with_spin_orbit_eV": 0.0, "states_at_fermi_level_with_spin_orbit_per_eV_per_atom": 0.69, "dimensions_of_bonding": 3, "is_polar": true, "nearest_neighbours_Å": {"Ca–Ir": 2.88, "Ca–Zn": 3.11}, "neighbours": {"Ca1": "2 Ir at 2.88 Å (92° apart) and 4 Ca at 3.62 Å", "Ca2": "2 Zn at 3.11 Å (84° apart) and 8 Ca (4 at 3.90 and 4 at 3.94 Å)", "Ca3": "2 Ir at 2.98 Å (88° apart), 11 Ca at 3.28 to 4.14 Å and 1 Zn at 3.35 Å", "Ca4": "1 Ir at 3.10 Å, 2 Zn at 3.12 Å and 11 Ca at 3.53 to 4.14 Å", "Ir": "8 Ca (2 at 2.88, 4 at 2.98 and 2 at 3.10 Å)", "Zn": "8 Ca (2 at 3.11, 4 at 3.12 and 2 at 3.35 Å)"}, "lowest_mixture_of_other_formulas": [{"formula": "Ca5Ir", "space_group": "Pnma", "share_of_atoms": 0.75, "formation_energy_eV_per_atom": -0.237, "structure_is_from": "the Materials Project"}, {"formula": "CaZn", "space_group": "Pnma", "share_of_atoms": 0.25, "formation_energy_eV_per_atom": -0.252, "structure_is_by_analogy": true}], "energy_above_that_mixture_meV_per_atom": 22}, "notes_on_the_results": {"notes": ["Its moments are too faint for the states to be ranked, so the kind of order isn't decided.", "DFT often gives a metal weak moments that the real one lacks, so this one's may not be real."]}, "run_times": {"relaxation_and_ground_state": ["The learned potential PET-MAD, first guess at the structure, which DFT may not use (8 atoms): 17 s on 4 vCPUs (AMD EPYC).", "Our DFT code, r²SCAN single point, 7 runs (8 atoms): from 17 s (144 k-points, light settings) to 66 s (144 k-points, spin-polarised, light settings) on 4 vCPUs (AMD EPYC), summing to 4.7 min.", "Our DFT code, r²SCAN single point, 5 runs (spin-polarised): from 23 s (8 atoms, 144 k-points, light settings) to 2.0 min (16 atoms, 90 k-points, light settings) on 16 vCPUs (AMD EPYC), summing to 4.4 min.", "Our DFT code, r²SCAN relaxation, 2 runs (8 atoms, spin-polarised): 58 s (162 k-points, 5 steps) and 88 s (400 k-points, 4 steps) on 16 vCPUs (AMD EPYC).", "Our DFT code, r²SCAN single point with band energies (8 atoms, 400 k-points, bands at 168 k-points, spin-polarised): 68 s on 16 vCPUs (AMD EPYC).", "Our DFT code, r²SCAN single point with density of states (8 atoms, 96 k-points, 768-point k-mesh for the density of states, spin-polarised): 28 s on 16 vCPUs (AMD EPYC).", "Our DFT code, r²SCAN+SOC single point with density of states (8 atoms, 96 k-points, 768-point k-mesh for the density of states): 78 s on 16 vCPUs (AMD EPYC).", "Together these used 2.9 vCPU-hours."]}}